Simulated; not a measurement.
{"formula": "RbSr2NpO6", "space_group": "P2_1/c", "property": "electric field gradients and quadrupole couplings", "method": {"name": "r²SCAN", "program": "dft", "known_error": "In our tests on 74 crystals, 83 quadrupole couplings of various elements lay typically 10% from the measured ones, and within 25% four times in five, though small ones can be far off."}, "notes": ["The gradients are for atoms at rest. Vzz is the tensor's principal value of largest size. A coupling is the size of eQVzz/h, for the isotope's tabulated quadrupole moment Q (Stone, IAEA, INDC(NDS)-0833, 2021). A site's number counts its element's sites in the structure's order. The gradients are calculated with harder PAW data than usual, which can change the gradients at elements other than Np by about a tenth.", "Spin–orbit coupling is left out, which can move the gradients at and beside Np. In our tests it moved some heavy elements' by next to nothing, and Bi's in Bi₂Se₃ by over half.", "The remaining notes are on the crystal's structure and ground state.", "Where empty 5f levels set the gap, that in r²SCAN can be far narrower than a hybrid functional's, and we haven't tested it against measurement.", "With spin–orbit coupling a gap in r²SCAN is usually too narrow, so it needn't be nearer the real one than the gap without."], "caution": "Some of these results are doubtful; see the notes after them.", "structure": {"cell": {"a": 6.039, "b": 6.48, "c": 10.757, "beta": 123.39}, "sites": [["Rb", "2a", 0, 0, 0], ["Sr", "4e", 0.2148, 0.0186, 0.7204], ["Np", "2d", 0.5, 0, 0.5], ["O", "4e", 0.2018, 0.1481, 0.4886], ["O", "4e", 0.2208, 0.7118, 0.8621], ["O", "4e", 0.4552, 0.1508, 0.3222]], "relaxed_in": "r²SCAN", "starting_structure": "a calculated one from the Alexandria database"}, "values": {"sites": {"Rb": {"Vzz_1e21_V_per_m2": -10.9, "asymmetry": 0.25, "isotope": "87Rb", "quadrupole_coupling_size_MHz": 35.3, "highest_NQR_line_MHz": 17.8}, "Sr": {"Vzz_1e21_V_per_m2": -6.07, "asymmetry": 0.96, "isotope": "87Sr", "quadrupole_coupling_size_MHz": 44.8, "highest_NQR_line_MHz": 6.87}, "Np": {"Vzz_1e21_V_per_m2": 26.1, "asymmetry": 0.85, "Vzz_axis": "at 37° to its shortest bond (to O)"}, "O1": {"Vzz_1e21_V_per_m2": 2.72, "asymmetry": 0.27, "isotope": "17O", "quadrupole_coupling_size_MHz": 1.69, "highest_NQR_line_MHz": 0.498}, "O2": {"Vzz_1e21_V_per_m2": 2.81, "asymmetry": 0.5, "isotope": "17O", "quadrupole_coupling_size_MHz": 1.74, "highest_NQR_line_MHz": 0.499}, "O3": {"Vzz_1e21_V_per_m2": 2.9, "asymmetry": 0.31, "isotope": "17O", "quadrupole_coupling_size_MHz": 1.79, "highest_NQR_line_MHz": 0.529}}}, "ground_state": {"method": "r²SCAN", "program": "dft", "energy_above_hull_meV_per_atom": 27, "magnetic_order": "none"}, "notes_on_the_results": {"notes": ["Where the asymmetry is near 1, Vzz's sign and axis say little."]}, "run_times": {"this_property": ["r²SCAN single point with electric field gradients (20 atoms, 120 k-points, 800 eV cutoff): 37 s on 16 vCPUs (Intel Xeon)."]}}